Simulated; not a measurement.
{"formula": "Zr3Au4Zn2", "space_group": "C2/m", "property": "magnetic moments under pressure", "method": {"name": "r²SCAN, from cells of slightly less and more volume with the shape and atoms relaxed, at 0 K", "program": "dft", "known_error": "In our tests of r²SCAN on three strongly magnetic metals, the net moment's fall with pressure was within 12% of the measured one in two of them, but three times too small in YFe₂, and in 29 crystals whose d ln m/d ln V was 1 or more, another meta-GGA found no magnetic order in half, and typically differed by a factor of two in the rest."}, "notes": ["The values leave out spin–orbit coupling."], "caution": "The crystal's structure or ground state is in some doubt; see the notes after the results.", "values": {"log_moment_slope_with_log_volume": 4.85, "hydrostatic_bulk_modulus_GPa": 134}, "structure": {"cell": {"a": 9.898, "b": 4.615, "c": 8.489, "beta": 124.25}, "sites": [["Zr", "2a", 0, 0, 0], ["Zr", "4i", 0.3354, 0, 0.3315], ["Au", "4i", 0.0639, 0, 0.3899], ["Au", "4i", 0.2874, 0, 0.9425], ["Zn", "4i", 0.3875, 0, 0.7176]], "relaxed_in": "r²SCAN", "starting_structure": "a calculated one from the Alexandria database"}, "ground_state": {"method": "r²SCAN", "program": "dft", "energy_above_hull_meV_per_atom": 0, "magnetic_order": "ferrimagnetic", "kind_of_order_is_decided_in_this_method": false}, "notes_on_the_results": {"notes": ["With 2% less and more volume (steps of 0.02 in ln V), and the shape and atoms relaxed, in the same magnetic order, the pressure changes by +2.80 and −2.56 GPa, which is a bulk modulus of 134 GPa. Each 1% of volume changes a by 0.35%, b by 0.22% and c by 0.28%, and the angles too.", "The integral of the spin density's size, which is 0.08 μB per atom, changes by −9.64% when squeezed and by +9.78% when stretched, so d ln m/d ln V is 4.85. The net moment changes by −0.002 and +0.003 μB per formula unit.", "The remaining notes are on the crystal's structure and ground state.", "The magnetic order is undecided, since the lowest states are too close to rank with confidence. DFT often gives a metal weak moments that the real one lacks, so this one's may not be real."]}, "run_times": {"this_property": ["r²SCAN relaxation in a fixed cell, 7 runs (9 atoms, 576 k-points, spin-polarised): from 39 s (1 step) to 72 s (4 steps) on 16 vCPUs (AMD EPYC), summing to 7.2 min."]}}